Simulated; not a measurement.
{"fragment": "CC(O)CO", "formula": "C3O2", "face": "Mo(111)", "about": "Part of a network of reactions for the thermal atomic layer deposition of Mo on itself. The slab was cut from the crystal at rev-vdW-DF2's lattice (a = 3.149 Å), and is 9.7 Å thick, with its lowest 50% of atoms held. In rev-vdW-DF2 its surface energy is 8% above that of the lowest face that was tried, (110). In rev-vdW-DF2's tests of this slab with Cl, CO and an adatom, a finer k-mesh than the energies' moved an energy of adsorption by up to 0.03 eV (1.5%), a wider cell (where the site was the same) by 0.010 eV (0.6%), and more held layers by 0.06 eV (3.7%), where the percentages are of those energies' mean size.", "method": "Plane-wave PAW DFT. rev-vdW-DF2 made the structures and vibrations, from starts that learned potentials proposed, and r²SCAN+rVV10, optB88-vdW and RPBE are single points on those structures. optB88-vdW is close kin to rev-vdW-DF2, so their agreement shows little, and RPBE has no dispersion, so it binds large fragments too weakly. A star marks what is adsorbed. Each fragment is alone in its cell on a clean face, where a film that grows is crowded and rough. Energies are electronic, with no zero-point energy unless they say so. The slab is Mo84, with its lowest 42 atoms held, in a cell of 1.20 nm² by 25 Å, with a dipole correction. Its k-mesh is 2×2 shifted for structures and 3×3 shifted for energies, which are extrapolated from a Gaussian smearing of 0.2 eV. Each energy had a search for lower electronic states. rev-vdW-DF2's also tested for a magnet, and the other methods have spin only where it found one. Free molecules and solids were relaxed in rev-vdW-DF2 too, in cells and meshes of their own, and each method has one cutoff for them and the slab. Atoms count as bonded within 1.22 times the sum of their covalent radii plus 0.1 Å, and hollows of different stacking aren't told apart. Wavenumbers are with the slab held still, so by the reduced mass the stretch of a bond to one of its atoms is too low, by up to about half where that atom is much the lighter.", "search": "The learned potential PET-MAD relaxed 112 starts, which were made by docking it at random sites. It then tried 96 changes to the lowest. Another learned potential relaxed 144 more starts. DFT relaxed 3 of the proposed structures.", "known_errors": ["Against 9 binding energies of H, O and small molecules on Ru, Rh and Ir, derived from measurements, the mean absolute error was 0.33 eV (29% of the mean size) in rev-vdW-DF2, 0.49 (43%) in r²SCAN+rVV10, 0.33 (29%) in optB88-vdW and 0.29 (25%) in RPBE. In rev-vdW-DF2, all of them were too strong. RPBE's error is mostly that of NH₃ and two alkanes, which it binds too weakly or not at all. In rev-vdW-DF2, 7 differences between them of over 0.2 eV (0.61 on average) were 25% off, and 100% had the right sign. So rev-vdW-DF2 missed our pass mark (0.2 eV and 25%, with differences under 50% off and 85% right in sign). Trends between faces are barely tested. No measured case had a halogen, a precursor or a large ligand, or was on Mo or a compound.", "No measured case had B, Si, P, a bare cluster or a C–C scission, and the error in an energy of formation grows with each atom.", "A random 75 early fragments were searched again, about three times as hard and from another seed. In rev-vdW-DF2 that found a state over 0.1 eV lower (3% of a mean formation energy) in 6 of them, by at most 0.8 eV. The larger ones among them had had about 50 to 65 starts on PET-MAD, where later ones have 112."], "first_starts_that_became_something_else_on_PET-MAD": {"OCCCO*": 1}, "formation_energy_eV": {"reaction": "3 CH4(g) + 2 H2O(g) → CC(O)CO* + 8 H2(g)", "rev-vdW-DF2": 2.7, "r²SCAN+rVV10": 3.01, "optB88-vdW": 2.72, "RPBE": 4.46, "range": "1.76 eV, 55% of their mean size (0.31 eV without RPBE)", "signs": "agree"}, "in_rev-vdW-DF2": {"bonded": "C to 4 Mo; C to 2 Mo (×2); O to 2 Mo (×2)", "bonds_to_the_slab_Å": {"C1–Mo(s)": [2.05, 2.2, 2.25, 2.32], "C2–Mo(s)": [2.44, 2.6], "O3–Mo(s)": [2.17, 2.21], "C4–Mo(s)": [2.1, 2.44], "O5–Mo(s)": [2.12, 2.22]}, "own_bonds_Å": {"C1–C2": 1.42, "C2–O3": 1.38, "C2–C4": 1.45, "C4–O5": 1.37}, "bader_charge_e": -2.55, "bader_charges_e": {"C1": -0.91, "C2": 0.39, "O3": -1.1, "C4": 0.15, "O5": -1.09}, "work_function_eV": {"clean": 4.27, "with_it": 4.47}, "d_band_centre_of_the_bonded_atoms_when_clean_eV": -0.17, "largest_move_of_a_slab_atom_Å": 0.24, "wavenumbers_cm-1": "217 282 286 330 352 386 418 482 533 567 634 936 1034 1140 1262", "poses_and_their_eV_above_it_on_the_structures_mesh": [["C to 4 Mo; C to 2 Mo (×2); O to 2 Mo (×2)", 0.0], ["C to 4 Mo; C to 2 Mo (×2); O to 2 Mo; O to 1 Mo", 0.16], ["C to 4 Mo; C to 3 Mo; O to 1 Mo; C to 2 Mo; O to 2 Mo", 0.28]], "structure_Å": "C1 0.00 0.00 0.52; C2 1.19 -0.59 1.01; O3 1.21 -1.95 1.26; C4 2.37 0.25 1.18; O5 2.04 1.58 1.29; Mo(s) 1.15 -0.23 -1.40; Mo(s) -1.62 0.28 -0.70; Mo(s) -0.62 -2.18 0.05; Mo(s) 0.26 2.15 0.10; Mo(s) 2.00 -2.75 -0.59; Mo(s) 2.89 1.79 -0.64; Mo(s) 3.86 -0.74 0.09"}, "run_times": ["a search for a fragment's poses with the learned potential PET-MAD (89 atoms): 989 s on 16 vCPUs (AMD EPYC).", "relaxations with a learned potential, and not DFT (89 atoms): 27 s on one shared H100.", "rev-vdW-DF2 relaxation of a slab, 4 runs (84 to 89 atoms): 71 to 303 s each on 16 vCPUs (Intel Xeon).", "rev-vdW-DF2 single point on a slab, with a search for lower electronic states, 3 runs (84 to 89 atoms): 55 to 929 s each on 16 vCPUs (AMD EPYC, Intel Xeon).", "r²SCAN+rVV10 single point on a slab, with a search for lower electronic states, 2 runs (84 to 89 atoms): 183 to 498 s each on 16 vCPUs (AMD EPYC, Intel Xeon).", "optB88-vdW single point on a slab, with a search for lower electronic states, 2 runs (84 to 89 atoms): 81 to 247 s each on 16 vCPUs (Intel Xeon).", "RPBE single point on a slab, with a search for lower electronic states, 2 runs (84 to 89 atoms): 61 to 168 s each on 16 vCPUs (AMD EPYC, Intel Xeon).", "rev-vdW-DF2 force constants of an adsorbate by finite differences in the DFT code (89 atoms): 750 s on 16 vCPUs (AMD EPYC)."]}